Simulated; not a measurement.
{"formula": "Cs2HgI4", "space_group": "P2_1/m", "property": "effective masses", "method": {"name": "r²SCAN+rVV10 without spin–orbit coupling or phonons, as the bare bands' conductivity masses, averaged over each edge's carriers at 300 K", "program": "The DFT code and BoltzTraP2 26.3.1", "known_error": "In our tests against HSE06 with spin–orbit coupling, r²SCAN's mean masses were 8% off for the electrons of 12 semiconductors and 13% off for the holes of nine, which were mostly too light."}, "notes": ["A carrier's mass is the harmonic mean over directions.", "The distance to the next band is the least at one k-point, among the states within 0.1 eV of the edge.", "Spin–orbit coupling on its heavy atoms can change the masses markedly.", "The remaining notes are on the crystal's structure and ground state.", "A measured crystal that otherwise matches it is reported with a distortion to a lower symmetry, which the calculated one lacks.", "The gap of a halide in r²SCAN+rVV10 is typically 25 to 35% too narrow, by our tests.", "With spin–orbit coupling a gap in r²SCAN+rVV10 is usually too narrow, so it needn't be nearer the real one than the gap without."], "caution": "The crystal's structure or ground state is in some doubt; see the notes after the results.", "values": {"electron_mass_mₑ": 0.56, "electron_masses_by_direction_mₑ": {"along b": 0.34, "at 15° from [101]": 0.62, "at 6° from [10−1]": 1.3}, "electron_density_of_states_mass_mₑ": 0.58, "effective_density_of_conduction_states_at_300_K_per_cm3": 1.1e+19, "conduction_bottom_at": "Γ", "distance_to_the_next_conduction_band_eV": 0.37, "hole_mass_mₑ": 0.8, "hole_masses_by_direction_mₑ": {"along b": 0.29, "along a": 4.7, "normal to the ab plane": 7.3}, "hole_density_of_states_mass_mₑ": 1.8, "effective_density_of_valence_states_at_300_K_per_cm3": 6.2e+19, "valence_top_at": "Γ", "distance_to_the_next_valence_band_eV": 0.0}, "structure": {"cell": {"a": 7.736, "b": 8.291, "c": 10.994, "beta": 110.5}, "sites": [["Cs", "2e", 0.1578, 0.25, 0.4643], ["Cs", "2e", 0.7075, 0.25, 0.9084], ["Hg", "2e", 0.5906, 0.25, 0.2779], ["I", "2e", 0.2143, 0.25, 0.1364], ["I", "2e", 0.6907, 0.25, 0.5531], ["I", "4f", 0.235, 0.0169, 0.7863]], "relaxed_in": "r²SCAN+rVV10", "starting_structure": "a measured one from the Crystallography Open Database"}, "ground_state": {"method": "r²SCAN+rVV10", "program": "dft", "energy_above_hull_meV_per_atom": 0, "magnetic_order": "none"}, "notes_on_the_results": {"notes": ["The remaining notes are on the crystal's structure and ground state.", "Its volume ends 7% smaller than in the measured structure from which it began, which is beyond the usual error.", "The crystal's relaxation began in space group P2_1 with 14 atoms in the primitive cell, and ended within 0.03 Å of the higher symmetry of space group P2_1/m."]}, "run_times": {"this_property": ["r²SCAN+rVV10 single point with band energies, 6 runs (14 atoms, 18 k-points): from 16 s (bands at 22 k-points) to 1.7 min (bands at 320 k-points) on 16 vCPUs (AMD EPYC), summing to 6.4 min.", "BoltzTraP2, band interpolation and Boltzmann transport (14 atoms, 6 bands, 414 irreducible k-points): 10 s on 4 vCPUs (Intel Xeon).", "Together these used 1.7 vCPU-hours."]}}